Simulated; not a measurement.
{"series": "Loss of an alkene from NHEt in MMe2(NHEt), in the gas", "what_changes": "the central atom, M", "about": "These values are gathered from the members' own records, and the series may have further members that aren't given here. A pair of members is compared in the methods that have both. The methods disagree on it if two put it in opposite orders, each by more than any stated margin, and it's otherwise too close to tell if one is within that margin. Signs are counted likewise. A percentage is null where the mean size is within the margin. Agreement between methods doesn't show that they're right.", "quantities": [{"quantity": "the reaction's enthalpy at 298 K, in kJ/mol", "methods_and_checks": ["Single points, in Gaussian bases, on PBE0-D3(BJ) structures, with shared vibrational and spin–orbit terms. CCSD(T) is in a triple-zeta basis, with MP2's correction to quadruple zeta. A member may never have been made. The check that follows covers only the members that are marked as within it. On 16 measured enthalpies of reductive elimination (of H2, CH4, SiH4 or a halogen, mostly from groups 13 and 14), ωB97M-V is off by a mean of 11 kJ/mol (3.7%), and passes the marks that were set beforehand."], "members": [{"member": "BMe2(NHEt)", "ωB97M-V": 69.5, "PBE0-D3(BJ)": 83.6, "r²SCAN-D4": 74.0, "ωB97M(2)": 71.5, "CCSD(T)": 66.6}, {"member": "AlMe2(NHEt)", "ωB97M-V": 61.7, "PBE0-D3(BJ)": 76.8, "r²SCAN-D4": 67.1, "ωB97M(2)": 63.8, "CCSD(T)": 58.4}, {"member": "GaMe2(NHEt)", "ωB97M-V": 64.6, "PBE0-D3(BJ)": 79.6, "r²SCAN-D4": 70.8, "ωB97M(2)": 67.4, "CCSD(T)": 62.7}, {"member": "InMe2(NHEt)", "ωB97M-V": 62.5, "PBE0-D3(BJ)": 77.9, "r²SCAN-D4": 69.1, "ωB97M(2)": 65.5, "CCSD(T)": 61.0}], "agreement": {"margin": 4.0, "all methods": {"on_each_member's_sign": {"agree": 4, "disagree": 0}, "on_each_pair's_order": {"agree": 2, "disagree": 0, "too_close_to_tell": 4}}, "PBE0-D3(BJ) against ωB97M-V": {"on_each_member's_sign": {"agree": 4, "disagree": 0}, "on_each_pair's_order": {"agree": 2, "disagree": 0, "too_close_to_tell": 4}, "mean_difference": 14.9, "mean_absolute_difference_as_percent_of_the_mean_size": 23.1, "mean_absolute_difference_in_changes_between_members_as_percent_of_their_mean_size": 15.7}, "r²SCAN-D4 against ωB97M-V": {"on_each_member's_sign": {"agree": 4, "disagree": 0}, "on_each_pair's_order": {"agree": 2, "disagree": 0, "too_close_to_tell": 4}, "mean_difference": 5.67, "mean_absolute_difference_as_percent_of_the_mean_size": 8.8, "mean_absolute_difference_in_changes_between_members_as_percent_of_their_mean_size": 27.8}, "ωB97M(2) against ωB97M-V": {"on_each_member's_sign": {"agree": 4, "disagree": 0}, "on_each_pair's_order": {"agree": 3, "disagree": 0, "too_close_to_tell": 3}, "mean_difference": 2.48, "mean_absolute_difference_as_percent_of_the_mean_size": 3.8, "mean_absolute_difference_in_changes_between_members_as_percent_of_their_mean_size": 14.5}, "CCSD(T) against ωB97M-V": {"on_each_member's_sign": {"agree": 4, "disagree": 0}, "on_each_pair's_order": {"agree": 2, "disagree": 0, "too_close_to_tell": 4}, "mean_difference": -2.4, "mean_absolute_difference_as_percent_of_the_mean_size": 3.7, "mean_absolute_difference_in_changes_between_members_as_percent_of_their_mean_size": 25.1}}}, {"quantity": "the saddle point's enthalpy over the separate reactants at 298 K, in kJ/mol", "methods_and_checks": ["Single points, in Gaussian bases, on PBE0-D3(BJ) structures, with shared vibrational and spin–orbit terms. CCSD(T) is in a triple-zeta basis, with MP2's correction to quadruple zeta. A member may never have been made. The check that follows covers only the members that are marked as within it. A check on 9 measured activation energies (of β-hydride elimination from alkyls of B, Al and Ga, and of the decay of SiH4, Si2H6 and GeH4) missed its marks, as only 5 gave a saddle in PBE0. With ωB97M-V added for such saddles, 9 of the same cases give one, and ωB97M-V is off by a mean of 10 kJ/mol (6.3%), and most on Si2H6, whose saddle lies under its products. Its changes between like molecules are 83% off, and too few are clear for a verdict."], "members": [{"member": "BMe2(NHEt)", "ωB97M-V": 349.8, "PBE0-D3(BJ)": 347.2, "r²SCAN-D4": 340.8, "ωB97M(2)": 355.9, "CCSD(T)": 355.6}, {"member": "GaMe2(NHEt)", "ωB97M-V": 288.3, "PBE0-D3(BJ)": 278.9, "r²SCAN-D4": 276.0, "ωB97M(2)": 292.7, "CCSD(T)": 291.1}, {"member": "InMe2(NHEt)", "ωB97M-V": 266.6, "PBE0-D3(BJ)": 252.4, "r²SCAN-D4": 246.7, "ωB97M(2)": 269.2, "CCSD(T)": 265.2}], "agreement": {"margin": 4.0, "all methods": {"on_each_member's_sign": {"agree": 3, "disagree": 0}, "on_each_pair's_order": {"agree": 3, "disagree": 0}}, "PBE0-D3(BJ) against ωB97M-V": {"on_each_member's_sign": {"agree": 3, "disagree": 0}, "on_each_pair's_order": {"agree": 3, "disagree": 0}, "mean_difference": -8.73, "mean_absolute_difference_as_percent_of_the_mean_size": 2.9, "mean_absolute_difference_in_changes_between_members_as_percent_of_their_mean_size": 13.9}, "r²SCAN-D4 against ωB97M-V": {"on_each_member's_sign": {"agree": 3, "disagree": 0}, "on_each_pair's_order": {"agree": 3, "disagree": 0}, "mean_difference": -13.7, "mean_absolute_difference_as_percent_of_the_mean_size": 4.6, "mean_absolute_difference_in_changes_between_members_as_percent_of_their_mean_size": 13.1}, "ωB97M(2) against ωB97M-V": {"on_each_member's_sign": {"agree": 3, "disagree": 0}, "on_each_pair's_order": {"agree": 3, "disagree": 0}, "mean_difference": 4.37, "mean_absolute_difference_as_percent_of_the_mean_size": 1.4, "mean_absolute_difference_in_changes_between_members_as_percent_of_their_mean_size": 4.2}, "CCSD(T) against ωB97M-V": {"on_each_member's_sign": {"agree": 3, "disagree": 0}, "on_each_pair's_order": {"agree": 3, "disagree": 0}, "mean_difference": 2.4, "mean_absolute_difference_as_percent_of_the_mean_size": 1.1, "mean_absolute_difference_in_changes_between_members_as_percent_of_their_mean_size": 8.7}}}]}